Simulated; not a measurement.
{"formula": "V4Cr2C3S3", "space_group": "C2/c", "property": "band gap", "method": {"name": "HSE06, without phonons or spin–orbit coupling", "program": "dft", "known_error": "In our tests on 44 magnetic insulators of 3d metals, HSE06 missed the measured gap, mostly an edge of absorption, by 0.7 eV on average, and was usually too wide."}, "notes": ["HSE06's band edges were sought on its k-mesh, at points where the ground state's bands lie at or near their edges, and where its own levels pointed to a narrower gap. So a place that symmetry doesn't fix is usually taken from those bands, and is only rough.", "HSE06 can open a false gap in a magnetic chalcogenide, pnictide or intermetallic compound of V, Cr, Fe, Co or Ni that is really a metal, or make a real gap far too wide: in one of our tests three times the measured one.", "Coordinates of k are in the reciprocal axes of the conventional cell.", "The remaining notes are on the crystal's structure and ground state.", "r²SCAN can give a metal moments that are too large, or that the real one lacks, and can choose the wrong order.", "r²SCAN puts the magnetic metals Cr, Fe and Co too low in energy beside many of their compounds, so this crystal's energy above the hull may be too high."], "caution": "The crystal's structure or ground state is in some doubt; see the notes after the results.", "structure": {"cell": {"a": 9.48, "b": 5.478, "c": 11.08, "beta": 106.65}, "sites": [["V", "8f", 0.1152, 0.0835, 0.095], ["V", "8f", 0.2186, 0.084, 0.405], ["Cr", "8f", 0.052, 0.4167, 0.9059], ["C", "4c", 0.25, 0.25, 0], ["C", "8f", 0.0828, 0.251, 0.5], ["S", "4e", 0, 0.9116, 0.25], ["S", "8f", 0.1639, 0.4193, 0.2495]], "relaxed_in": "r²SCAN", "starting_structure": "a calculated one from the Open Quantum Materials Database"}, "values": {"band_gap_eV": 1.2, "gap_type": "indirect", "valence_top_at": "near k = (0.13, 0.13, −0.38)", "conduction_bottom_at": "Γ", "least_direct_gap_eV": 1.24, "least_direct_gap_at": "Γ"}, "ground_state": {"method": "r²SCAN", "program": "dft", "energy_above_hull_meV_per_atom": 161, "band_gap_eV": 0.0, "magnetic_order": "antiferromagnetic"}, "notes_on_the_results": {"notes": ["At their nearest, the two edges' k-points lie 0.26 Å⁻¹ apart.", "The structure was relaxed as a metal's, since r²SCAN leaves it no gap.", "The remaining notes are on the crystal's structure and ground state.", "The ground state's bands, in r²SCAN, touch or overlap only slightly, and that functional can close a real gap."]}, "run_times": {"this_property": ["HSE06 single point with band energies (24 atoms, 64 k-points, bands at 11 k-points, spin-polarised): 2.1 min on 16 vCPUs (AMD EPYC)."]}}